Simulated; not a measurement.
{"formula": "C20H32CoN10O8", "space_group": "P-1", "property": "relaxed structure and formation energy", "method": {"name": "r²SCAN+rVV10", "program": "dft", "known_error": "On molecular and organic crystals with hydrogen in our tests, none with a Hubbard U, it put 14 formation energies 0.1 eV per atom below their measured enthalpies, and made volumes 5% too small, on average. Its competing phases and elements may have used one too. Put on one zero, their energies agreed within 0.13 meV per atom in nine of ten, but about one magnetic run in fifty ended in another state."}, "notes": ["The hull is built from a list of measured and predicted phases of these elements, in the same method. Most of those were relaxed by a learned potential and then loosely by DFT, which in a few left the potential's cell as it was.", "In our tests the cohesive energies of 22 transition metals missed by 0.4 eV per atom on average, and a compound carries its elements' errors in proportion.", "The formation energy leaves out zero-point energy, which matters with so much hydrogen.", "An organic compound can lie far above the hull and still keep, since its bonds change only over high barriers.", "The groups are judged by their atoms' distances, and leave out bonds to metals.", "A label such as C1 counts that element's sites, in the structure's order.", "The formation energy is relative to ferromagnetic fcc Co (lower in r²SCAN+rVV10 than its usual form), graphite, O₂ molecules, N₂ molecules and H₂ molecules.", "Our list of phases has no other structure of this formula, so none was compared.", "Without a U, the gap in r²SCAN+rVV10 of a compound with moments on an open d shell can be several times too narrow.", "r²SCAN+rVV10 can choose the wrong magnetic order, or give one to a crystal that really has none."], "caution": "Some of these results are doubtful; see the notes after them.", "structure": {"cell": {"a": 8.536, "b": 8.427, "c": 9.419, "alpha": 103.2, "beta": 97.06, "gamma": 100.38}, "sites": [["Co", "1a", 0, 0, 0], ["C", "2i", 0.064, 0.6576, 0.7929], ["C", "2i", 0.1292, 0.5259, 0.8139], ["C", "2i", 0.1751, 0.7212, 0.0223], ["C", "2i", 0.2568, 0.1542, 0.2764], ["C", "2i", 0.2797, 0.4686, 0.0416], ["C", "2i", 0.3761, 0.1082, 0.087], ["C", "2i", 0.4376, 0.5513, 0.4854], ["C", "2i", 0.4634, 0.5231, 0.0696], ["C", "2i", 0.4894, 0.2628, 0.4839], ["C", "2i", 0.4951, 0.1646, 0.2093], ["O", "2i", 0.0312, 0.1885, 0.5117], ["O", "2i", 0.078, 0.0914, 0.82], ["O", "2i", 0.1659, 0.8321, 0.3642], ["O", "2i", 0.2154, 0.9207, 0.6037], ["N", "2i", 0.093, 0.7794, 0.9243], ["N", "2i", 0.1161, 0.8547, 0.4859], ["N", "2i", 0.1991, 0.5687, 0.9608], ["N", "2i", 0.2277, 0.102, 0.1302], ["N", "2i", 0.4164, 0.1925, 0.3287], ["H", "2i", 0.0005, 0.6726, 0.6922], ["H", "2i", -0.0021, 0.1308, 0.761], ["H", "2i", 0.1265, 0.0217, 0.7464], ["H", "2i", 0.1293, 0.4075, 0.7398], ["H", "2i", 0.1674, 0.1614, 0.3479], ["H", "2i", 0.2172, 0.7834, 0.1377], ["H", "2i", 0.2396, 0.339, 0.9778], ["H", "2i", 0.2337, 0.4792, 0.1458], ["H", "2i", 0.3428, 0.533, 0.5525], ["H", "2i", 0.3773, 0.508, 0.3698], ["H", "2i", 0.3872, 0.0717, 0.972], ["H", "2i", 0.3749, 0.8129, 0.7769], ["H", "2i", 0.3932, 0.2406, 0.5482], ["H", "2i", 0.4192, 0.8055, 0.4886], ["H", "2i", 0.4892, 0.5371, 0.8482], ["H", "2i", 0.4994, 0.6582, 0.1187]], "relaxed_in": "r²SCAN+rVV10", "before_relaxation": {"source": "a measured one from the Crystallography Open Database", "space_group": "P-1", "cell": {"a": 8.574, "b": 8.692, "c": 9.666, "alpha": 104.71, "beta": 97.14, "gamma": 98.89}, "sites": [["Co", "1a", 0, 0, 0], ["C", "2i", 0.068, 0.6572, 0.8066], ["C", "2i", 0.1346, 0.5324, 0.8277], ["C", "2i", 0.1755, 0.7246, 0.0302], ["C", "2i", 0.2528, 0.1569, 0.2783], ["C", "2i", 0.2858, 0.4808, 0.0505], ["C", "2i", 0.3724, 0.112, 0.0938], ["C", "2i", 0.4408, 0.5535, 0.4865], ["C", "2i", 0.4672, 0.5257, 0.0695], ["C", "2i", 0.4832, 0.2684, 0.4839], ["C", "2i", 0.4887, 0.1696, 0.2135], ["O", "2i", 0.0374, 0.2011, 0.5241], ["O", "2i", 0.087, 0.078, 0.821], ["O", "2i", 0.1568, 0.8241, 0.361], ["O", "2i", 0.2014, 0.8883, 0.5938], ["N", "2i", 0.0932, 0.7791, 0.9348], ["N", "2i", 0.1063, 0.8358, 0.477], ["N", "2i", 0.2026, 0.5761, 0.971], ["N", "2i", 0.224, 0.1038, 0.135], ["N", "2i", 0.4102, 0.1977, 0.3303], ["H", "2i", 0.0131, 0.6605, 0.7184], ["H", "2i", 0.0215, 0.1177, 0.7734], ["H", "2i", 0.1299, 0.0143, 0.7619], ["H", "2i", 0.1343, 0.4358, 0.7586], ["H", "2i", 0.1736, 0.165, 0.3359], ["H", "2i", 0.2106, 0.7822, 0.1272], ["H", "2i", 0.2518, 0.3667, 0.9989], ["H", "2i", 0.2548, 0.4967, 0.1455], ["H", "2i", 0.3602, 0.545, 0.5477], ["H", "2i", 0.387, 0.5132, 0.3863], ["H", "2i", 0.3904, 0.0825, 0.9985], ["H", "2i", 0.4011, 0.8134, 0.7841], ["H", "2i", 0.4018, 0.2584, 0.5441], ["H", "2i", 0.4357, 0.7909, 0.4908], ["H", "2i", 0.4858, 0.5241, 0.8607], ["H", "2i", 0.4997, 0.6423, 0.1092]]}}, "values": {"formation_energy_eV_per_atom": -0.229, "energy_above_hull_meV_per_atom": 274, "cohesive_energy_eV_per_atom": 4.52, "band_gap_eV": 1.84, "gap_is_direct": true, "least_direct_gap_eV": 1.84, "density_g_per_cm3": 1.56, "volume_Å3_per_atom": 9.0, "magnetic_order": "ferromagnetic", "kind_of_order_is_decided_in_this_method": false, "net_moment_μB_per_formula_unit": 3.0, "covalent_groups_of_non_metals_per_formula_unit": {"C10H14N4": 2, "NO3": 2, "H2O": 2}, "dimensions_of_bonding": 2, "is_polar": false, "nearest_neighbours_Å": {"O–H": 0.98, "C–H": 1.08, "O–N": 1.25, "C–N": 1.32, "Co–N": 2.09}, "neighbours": {"Co": "4 N (2 at 2.09 and 2 at 2.16 Å) and 2 O at 2.14 Å [CoN₄O₂ octahedron, angles 86 to 94°]", "C1, C2, C6 and C10": "1 H at 1.08 Å, 1 C at 1.37 Å and 1 N at 1.37 to 1.38 Å (C–C–N 106 to 110°)", "C3 and C4": "1 H at 1.08 Å and 2 N at 1.32 to 1.35 Å (N–C–N 111°)", "C5 and C9": "2 H at 1.09 Å (107 to 108° apart), 1 N at 1.46 Å and 1 C at 1.52 Å (N–C–C 111 to 113°)", "C7 and C8": "2 H at 1.09 to 1.10 Å (106 to 107° apart) and 2 C at 1.52 Å (C–C–C 113°)", "O1, O3 and O4": "1 N at 1.25 to 1.26 Å", "O2": "2 H at 0.98 Å (105° apart) and 1 Co at 2.14 Å", "N1 and N4": "2 C at 1.32 to 1.38 Å (106° apart) and 1 Co at 2.09 to 2.16 Å", "N2": "3 O (1 at 1.25 and 2 at 1.26 Å)", "N3 and N5": "3 C at 1.34 to 1.46 Å", "H1, H4, H5, H6, H7, H8, H9, H10, H11, H12, H13, H14, H15 and H16": "1 C at 1.08 to 1.10 Å", "H2 and H3": "1 O at 0.98 Å, facing 1 O at 1.75 to 1.83 Å (O–H···O 171 to 172°)"}, "lowest_mixture_of_other_formulas": [{"formula": "NH4CH2O2N", "space_group": "Ibam", "share_of_atoms": 0.542, "formation_energy_eV_per_atom": -0.731, "structure_is_from": "the Materials Project"}, {"formula": "C", "share_of_atoms": 0.232}, {"formula": "NH3", "space_group": "P2_13", "share_of_atoms": 0.113, "formation_energy_eV_per_atom": -0.365, "structure_is_from": "the Materials Project"}, {"formula": "NH3·H2O", "space_group": "Pbca", "share_of_atoms": 0.099, "formation_energy_eV_per_atom": -0.675}, {"formula": "Co", "share_of_atoms": 0.014}], "energy_above_that_mixture_meV_per_atom": 274}, "measured": ["Measured at 291 K: a = 8.574 Å, b = 8.692 Å, c = 9.666 Å, α = 104.71°, β = 97.14° and γ = 98.89° (Su et al., Acta Crystallographica E, 2009; COD 2221155). The relaxed volume is 5.8% smaller. In the measured cell, the relaxed fractional coordinates put the farthest atom 0.31 Å from its measured place."], "notes_on_the_results": {"notes": ["DFT reaches this structure both by itself and after a learned potential has taken the relaxation's first steps. No distortion of lower symmetry was looked for, except any that an order of spins or orbitals brings, so the crystal may be unstable against one.", "Its volume ends 6% smaller than in the measured structure from which it began. The calculation leaves out thermal and zero-point expansion.", "The strongest bonds, judged by their lengths, form layers and separate NO₃ groups, and the shortest contact between those is O–H at 1.75 Å. Between atoms other than H it is O–O at 2.73 Å.", "The magnetic order is undecided, since the lowest states are too close to rank with confidence. The spins lie 8.4 Å or more apart and hardly couple, so they would be paramagnetic at all but the lowest temperatures.", "With one of its ions in another spin state, the crystal lies lower than in the state to which the values belong.", "The band gap is direct, at the zone-boundary point k = (0, 0.5, 0). Both edges of the gap belong to the minority spin. The valence bands are as high at the zone-boundary point k = (0.5, 0, −0.5), to within 0.01 eV. Here k is in the reciprocal axes of the conventional cell."]}, "run_times": {"relaxation_and_ground_state": ["The learned potential PET-OMat, first guess at the structure, which DFT may not use (71 atoms): 30 s on 4 vCPUs (Intel Xeon).", "r²SCAN+rVV10 single point, 19 runs: from 11 s (71 atoms, 18 k-points, light settings) to 92 s (71 atoms, 72 k-points, spin-polarised) on 16 vCPUs (AMD EPYC), summing to 10 min.", "r²SCAN+rVV10 relaxation, 8 runs (spin-polarised): from 34 s (71 atoms, 18 k-points, 2 steps) to 2.2 min (71 atoms, 18 k-points, 14 steps) on 16 vCPUs (AMD EPYC), summing to 12 min.", "r²SCAN+rVV10 single point with band energies, 2 runs (71 atoms, 72 k-points, spin-polarised): 84 s (bands at 30 k-points) and 1.8 min (bands at 78 k-points) on 16 vCPUs (AMD EPYC).", "Together these used 6.8 vCPU-hours."]}}